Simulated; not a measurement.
{"what": "The passage of one Cu atom through monolayer GaS with one S vacancy in the upper face.", "series": ["Metals through monolayer GaS with one S vacancy in the upper face (the metal changes)", "Cu through openings in monolayer GaS (the opening changes)", "Cu through sheets with one chalcogen vacancy in the upper face (the sheet changes)"], "method": "Plane-wave PAW DFT in our DFT code, with a smooth cutoff about 450 eV, Gaussian smearing of 0.01 eV, a dipole correction and a search for lower electronic states at each minimum and top. Structures, and every value that names no other method, are from r²SCAN+rVV10 on Γ alone, at its own lattice constant. The values of HSE06+rVV10, rev-vdW-DF2, RPBE are single points at those structures, and not their own minima or saddles. HSE06's rVV10 has our DFT code's own fitted damping. RPBE has no dispersion. Each value under energies includes the change that r²SCAN+rVV10 gave on a Γ-centred 3×3 k-mesh. The periodic cell is neutral, with one guest, and the sheet free-standing, with no substrate, metal film or field. Energies are static, with no zero-point or thermal terms, and with collinear spin and no spin–orbit coupling.", "search": "The learned potential PET-MAD-S 1.6 proposed the structures: it dropped the atom on up to ten spots of each face (or of one, where they're alike) and put it at 16 random places in the sheet, all within 2.7 Å of the defect's middle, and relaxed 6 ways through, of which 1 had its minima relaxed in DFT. The minima and tops given here were then relaxed in r²SCAN+rVV10, with every atom free and the cell fixed, the tops by a climbing elastic band. The atom was also dropped into the widest channel, and straight over the potential's best landing, in r²SCAN+rVV10 itself. The path is the lowest over all those hops, which may be joined through copies by symmetry. Hops that looked far lower than the highest weren't climbed. No path was tried on which the atom stays behind in place of one of the sheet's, so a lower route may exist.", "lab_check": "The barriers are unchecked, as we found no measured one for a metal's passage through a known opening. Against related measurements, mostly on supported sheets or bulk crystals, r²SCAN+rVV10 missed two of our marks. Taking a top under the free atom's energy plus 0.3 eV as passable, it gave 4 of 5 reported outcomes (3 of them inferred with DFT's help), but not the only one that was blocked, Au at bilayer silica. For K on graphene it gave a binding 46% (0.46 eV) stronger, and a height just over 7% lower, than those on graphite, against marks of 25% and 7%. It met our marks on 6 bond lengths in graphene's holes (1.2% off on average; 4 are EXAFS fits of N-doped carbon powders) and on adatoms' sites and magnetism (5 of 6 right, but not Co's site).", "known_errors": "The search can miss a lower path or minimum. A second one, with other random starts and twice the effort, moved 5 of 58 random cases' barriers by over 0.1 eV: one down by 0.4 eV (53%), and four up by 8 to 14%. Another learned potential led DFT to a barrier over 0.1 eV lower in 2 of 27 (by 4 to 5%), and to such a deeper minimum in 1 of 28 (by 7% of its binding). Cells about twice as large moved 10 barriers by 0.05 eV on average (1.5% of their mean, but 45% of the smallest), and their binding energies by up to 7%, though the cases that depend most on the k-mesh weren't among them. In 4 cases VASP, on the same structures, differed by up to 0.02 eV in the barrier (at most 8%) and up to 0.13 eV in the binding energy (29% of that one).", "definitions": "A minimum counts if the guest has pulled none of the sheet's atoms from its place and lies within 3.5 Å of the defect's axis, or else only where no other was found. A landing is the lowest such one that an atom dropped from that side relaxed into, which can lie within the sheet, or at which the proposed paths stopped at over 2.8 Å from the middle on that side, if the way from there has the same top. A barrier is the path's top over that landing, so it leaves out the energy to get away again afterwards. The binding energy is the free atom's and the empty sheet's, less that of the deepest minimum that counts, which needn't lie on the path. A height is over the sheet's middle plane, as that lies about the atom. The solid metal is fcc Cu. An atom is out of its place if it has lost over half of its bonds or, except at a landing, if the guest has taken its site. Such exchanges weren't searched for, and can lie much deeper.", "empty_sheet": {"cell": "Ga32S31", "unstrained_lattice_constant_A": 3.577, "faces_are_alike": false, "widest_straight_channel_radius_to_the_nuclei_A": 1.96, "cell_moment_muB": {"r²SCAN+rVV10": 0.0, "HSE06+rVV10": 0.0, "rev-vdW-DF2": 0.0, "RPBE": 0.0}, "highest_filled_and_lowest_empty_level_from_the_upper_vacuum_eV": {"r²SCAN+rVV10": [-6.12, -4.05], "HSE06+rVV10": [-6.36, -3.89]}, "about": "This is the lowest form that was found from starts near the plain cut. One whose atoms have hopped to other sites could be lower.", "largest_move_as_the_opening_relaxed_A": 0.27}, "free_atom_moment_muB": {"r²SCAN+rVV10": 1.0, "HSE06+rVV10": 1.0, "rev-vdW-DF2": 1.0, "RPBE": 1.0}, "outcome": "A trap lies on the path, out of which the atom has to climb about 1.8 eV in r²SCAN+rVV10, more than the barrier from above. On the way from below the atom meets a trap, out of which it has to climb about 0.8 eV in r²SCAN+rVV10, more than the barrier from that side. In r²SCAN+rVV10 the opening holds the atom 2.0 eV more tightly than the perfect sheet does, so getting away costs more than passing.", "energies": {"barrier_from_above_eV": {"r²SCAN+rVV10": 1.54, "HSE06+rVV10": 1.5, "rev-vdW-DF2": 1.46, "RPBE": 1.48}, "barrier_from_below_eV": {"r²SCAN+rVV10": 0.5, "HSE06+rVV10": 0.71, "rev-vdW-DF2": 0.58, "RPBE": 0.69}, "binding_energy_eV": {"r²SCAN+rVV10": 3.12, "HSE06+rVV10": 2.51, "rev-vdW-DF2": 2.41, "RPBE": 1.75}, "top_over_the_free_atom_eV": {"r²SCAN+rVV10": -1.3, "HSE06+rVV10": -0.77, "rev-vdW-DF2": -0.83, "RPBE": -0.18}, "top_over_the_deepest_minimum_eV": {"r²SCAN+rVV10": 1.82, "HSE06+rVV10": 1.74, "rev-vdW-DF2": 1.57, "RPBE": 1.57}, "deepest_minimum_over_the_solid_metal_eV": {"r²SCAN+rVV10": 1.01}, "top_over_the_solid_metal_eV": {"r²SCAN+rVV10": 2.83}, "deepest_minimum_over_an_adatom_on_the_perfect_sheet_eV": {"r²SCAN+rVV10": -2.02, "HSE06+rVV10": -1.85, "rev-vdW-DF2": -1.61, "RPBE": -1.49}, "top_over_an_adatom_on_the_perfect_sheet_eV": {"r²SCAN+rVV10": -0.2, "HSE06+rVV10": -0.11, "rev-vdW-DF2": -0.03, "RPBE": 0.09}}, "agreement": {"barrier_from_above": "The 4 functionals span 0.08 eV (5% of r²SCAN+rVV10's value), and agree on the sign.", "binding_energy": "The 4 functionals span 1.37 eV (44% of r²SCAN+rVV10's value), and agree on the sign.", "top_over_the_free_atom": "The 4 functionals span 1.12 eV (86% of r²SCAN+rVV10's value), and agree on the sign."}, "landing_from_above": {"height_A": 2.33, "nearest_neighbours_A": {"Ga": [2.34, 2.37, 2.37]}, "guest_hirshfeld_moment_muB": 0.24, "guest_bader_charge_e": -0.15, "largest_move_of_a_sheet_atom_A": 0.38, "cell_moment_muB": {"r²SCAN+rVV10": 1.0, "HSE06+rVV10": 1.0, "rev-vdW-DF2": 1.0, "RPBE": 1.0}, "highest_filled_and_lowest_empty_level_from_the_upper_vacuum_eV": {"r²SCAN+rVV10": [-4.89, -4.25], "HSE06+rVV10": [-5.1, -4.1]}}, "landing_from_below": {"height_A": -3.31, "nearest_neighbours_A": {"S": [2.26, 2.27, 2.3]}, "guest_hirshfeld_moment_muB": 0.0, "guest_bader_charge_e": 0.56, "largest_move_of_a_sheet_atom_A": 0.42, "cell_moment_muB": {"r²SCAN+rVV10": 1.0, "HSE06+rVV10": 1.0, "rev-vdW-DF2": 1.0, "RPBE": 1.0}, "highest_filled_and_lowest_empty_level_from_the_upper_vacuum_eV": {"r²SCAN+rVV10": [-5.07, -4.46], "HSE06+rVV10": [-5.22, -4.34]}}, "deepest_minimum": {"height_A": 0.21, "nearest_neighbours_A": {"Ga": [2.29, 2.34, 2.35, 2.53, 2.72], "S": [2.46]}, "guest_hirshfeld_moment_muB": 0.11, "guest_bader_charge_e": -0.19, "largest_move_of_a_sheet_atom_A": 0.34, "cell_moment_muB": {"r²SCAN+rVV10": 1.0, "HSE06+rVV10": 1.0, "rev-vdW-DF2": 1.0, "RPBE": 1.0}, "highest_filled_and_lowest_empty_level_from_the_upper_vacuum_eV": {"r²SCAN+rVV10": [-4.62, -4.15], "HSE06+rVV10": [-4.79, -4.03]}}, "top_of_the_path": {"height_A": -1.29, "nearest_neighbours_A": {"Ga": [2.32, 2.34, 2.37], "S": [2.33, 2.33, 2.37]}, "guest_hirshfeld_moment_muB": 0.05, "guest_bader_charge_e": 0.33, "largest_move_of_a_sheet_atom_A": 0.38, "cell_moment_muB": {"r²SCAN+rVV10": 1.0, "HSE06+rVV10": 1.0, "rev-vdW-DF2": 1.0, "RPBE": 1.0}, "highest_filled_and_lowest_empty_level_from_the_upper_vacuum_eV": {"r²SCAN+rVV10": [-5.13, -4.63], "HSE06+rVV10": [-5.28, -4.51]}, "energy_of_bending_the_sheet_alone_eV": 1.4}, "path": {"about": "From above to below, in r²SCAN+rVV10, without the finer mesh. Energies count from the landing from above, and the images' include the smearing's entropy.", "steps": [{"minimum_eV": 0.0, "height_A": 2.33, "nearest_neighbours_A": {"Ga": [2.34, 2.37, 2.37]}}, {"hop": "not climbed, as it looked far lower than the highest"}, {"minimum_eV": -0.24, "height_A": 0.21, "nearest_neighbours_A": {"Ga": [2.29, 2.34, 2.35, 2.53, 2.72], "S": [2.46]}}, {"hop": "climbed", "top_eV": 1.6, "images_height_A": [0.21, 0.43, 0.14, 0.17, 0.34, -0.19, -1.29, -2.34, -3.31], "images_eV": [-0.24, -0.01, 1.01, 0.91, 0.54, 1.14, 1.6, 1.33, 1.12], "images_cell_moment_muB": [1.0, 1.0, 1.0, 1.0, 1.0, 1.0, 1.0, 1.0, 1.0], "its_dips_relaxed": [{"minimum_eV": 0.18, "height_A": 0.18, "nearest_neighbours_A": {"S": [2.22, 2.37], "Ga": [2.34, 2.41, 2.71]}}]}, {"minimum_eV": 1.12, "height_A": -3.31, "nearest_neighbours_A": {"S": [2.26, 2.27, 2.3]}}], "crosses_this_far_from_the_axis_A": 1.7}, "structures": {"about": "Cartesian positions in Å, from r²SCAN+rVV10, of the guest and of 24 of the sheet's atoms about its way.", "cell": [[14.308, 0.0, 0.0], [-7.154, 12.391, 0.0], [0.0, 0.0, 19.0]], "empty": ["Ga -1.56 0.90 1.17", "Ga -1.74 1.00 -1.29", "S 0.00 0.00 -2.47", "S -1.74 2.99 2.26", "S -1.79 3.10 -2.29", "Ga 0.00 -1.80 1.17", "Ga 0.00 -2.01 -1.29", "S 1.72 -3.00 2.26", "S 1.79 -3.10 -2.29", "Ga 1.56 0.90 1.17", "Ga 1.74 1.00 -1.29", "S 3.46 0.01 2.26", "S 3.58 0.00 -2.29", "Ga 0.00 4.12 1.22", "Ga 0.00 4.14 -1.22", "S 1.74 2.99 2.26", "S 1.79 3.10 -2.29", "Ga 3.57 -2.06 1.22", "Ga 3.59 -2.07 -1.22", "Ga 5.32 1.03 1.24", "S -3.46 0.01 2.26", "S -3.58 0.00 -2.29", "S -1.72 -3.00 2.26", "S -1.79 -3.10 -2.29"], "landing_from_above": ["Cu 0.09 0.05 2.32", "Ga -1.82 0.85 1.18", "Ga -1.78 1.01 -1.26", "S 0.05 0.03 -2.30", "S -1.74 2.97 2.27", "S -1.78 3.09 -2.28", "Ga -0.17 -2.01 1.17", "Ga -0.02 -2.05 -1.26", "S 1.70 -2.99 2.27", "S 1.79 -3.09 -2.29", "Ga 1.88 1.09 1.23", "Ga 1.85 1.07 -1.22", "S 3.65 0.02 2.31", "S 3.61 0.00 -2.32", "Ga 0.02 4.09 1.22", "Ga 0.02 4.12 -1.22", "S 1.85 3.16 2.31", "S 1.81 3.12 -2.32", "Ga 3.55 -2.02 1.22", "Ga 3.58 -2.04 -1.22", "Ga 5.40 1.05 1.21", "S -3.63 -0.04 2.32", "S -3.58 -0.02 -2.31", "S -1.85 -3.12 2.32", "S -1.81 -3.09 -2.32"], "landing_from_below": ["Cu 1.77 -1.06 -3.26", "Ga -1.70 0.77 1.17", "Ga -1.89 1.08 -1.29", "S 0.00 0.06 -2.41", "S -1.76 2.93 2.20", "S -1.80 3.14 -2.39", "Ga 0.01 -1.40 1.30", "Ga -0.07 -1.94 -1.09", "S 1.73 -2.99 2.28", "S 1.78 -3.05 -2.16", "Ga 1.67 0.74 1.28", "Ga 1.76 1.09 -1.17", "S 3.63 -0.01 2.34", "S 3.57 -0.03 -2.26", "Ga 0.00 4.03 1.19", "Ga -0.01 4.12 -1.25", "S 1.75 2.93 2.25", "S 1.80 3.11 -2.33", "Ga 3.61 -2.10 1.34", "Ga 3.65 -2.09 -1.09", "Ga 5.36 1.02 1.22", "S -3.62 0.00 2.28", "S -3.63 -0.03 -2.38", "S -1.71 -2.95 2.26", "S -1.77 -3.06 -2.26"], "deepest_minimum": ["Cu 0.04 0.02 0.26", "Ga -1.77 1.14 1.23", "Ga -1.96 1.09 -1.24", "S -0.06 -0.06 -2.19", "S -1.80 3.15 2.35", "S -1.78 3.13 -2.34", "Ga 0.07 -2.13 1.19", "Ga -0.02 -2.30 -1.26", "S 1.81 -3.12 2.33", "S 1.84 -3.12 -2.38", "Ga 1.79 1.07 1.30", "Ga 1.81 1.03 -1.24", "S 3.55 0.00 2.35", "S 3.57 -0.01 -2.30", "Ga 0.00 4.14 1.25", "Ga -0.01 4.12 -1.20", "S 1.78 3.11 2.36", "S 1.77 3.09 -2.29", "Ga 3.56 -2.06 1.23", "Ga 3.56 -2.07 -1.21", "Ga 5.35 1.03 1.25", "S -3.51 0.02 2.30", "S -3.64 -0.03 -2.39", "S -1.75 -3.06 2.29", "S -1.86 -3.15 -2.41"], "top_of_the_path": ["Cu 1.75 -0.98 -1.30", "Ga -1.69 0.80 1.16", "Ga -1.79 1.04 -1.28", "S -0.02 0.09 -2.46", "S -1.74 2.93 2.22", "S -1.81 3.13 -2.33", "Ga 0.00 -1.44 1.25", "Ga -0.30 -2.04 -1.15", "S 1.70 -2.95 2.23", "S 1.79 -3.10 -2.24", "Ga 1.70 0.76 1.12", "Ga 1.78 1.37 -1.30", "S 3.60 -0.01 2.26", "S 3.62 -0.01 -2.30", "Ga 0.02 4.02 1.18", "Ga -0.01 4.15 -1.27", "S 1.75 2.91 2.24", "S 1.80 3.28 -2.50", "Ga 3.63 -2.12 1.31", "Ga 3.77 -2.21 -1.14", "Ga 5.39 1.03 1.24", "S -3.57 -0.02 2.28", "S -3.60 -0.02 -2.32", "S -1.74 -3.00 2.30", "S -1.87 -3.12 -2.35"]}, "run_times": ["relaxation with r²SCAN+rVV10 in our DFT code (4 atoms): 8 s on 8 vCPUs (AMD EPYC).", "starting structures, relaxed by the learned potential PET-MAD-S 1.6 (63 atoms): 28 s on 4 vCPUs (AMD EPYC).", "r²SCAN+rVV10 relaxations in our DFT code, with searches for lower electronic states, 27 runs (63 to 64 atoms): 27 to 153 s each on 16 vCPUs (AMD EPYC, Intel Xeon).", "a search for resting places and paths, by the learned potential PET-MAD-S 1.6 (64 atoms): 627 s on 8 vCPUs (AMD EPYC).", "r²SCAN+rVV10 climbing elastic band in our DFT code, with a search for lower electronic states at its top (64 atoms): 602 s on 16 vCPUs (AMD EPYC).", "single points in our DFT code, with searches for lower electronic states, by r²SCAN+rVV10, rev-vdW-DF2, RPBE, 6 runs (1 to 64 atoms): 31 to 447 s each on 16 vCPUs (AMD EPYC, Intel Xeon).", "HSE06+rVV10 single point in our DFT code, started from r²SCAN+rVV10's, with searches for lower electronic states (64 atoms): 23 s on one H100.", "HSE06+rVV10 single point in our DFT code, started from r²SCAN+rVV10's, with searches for lower electronic states, 5 runs (1 to 64 atoms): 22 to 41 s each on one H200.", "single points in our DFT code, with searches for lower electronic states, by r²SCAN+rVV10 (63 atoms): 23 s on 16 vCPUs (AMD EPYC).", "r²SCAN+rVV10 relaxation of the solid metal in our DFT code (1 atoms): 8 s on 8 vCPUs (AMD EPYC)."]}